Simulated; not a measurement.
{"formula": "ScTi2B6", "space_group": "P6/mmm", "property": "electric field gradients and quadrupole couplings", "method": {"name": "r²SCAN", "program": "dft", "known_error": "In our tests on 74 crystals, 83 quadrupole couplings of various elements lay typically 10% from the measured ones, and within 25% four times in five, though small ones can be far off."}, "notes": ["The gradients are for atoms at rest. Vzz is the tensor's principal value of largest size. A coupling is the size of eQVzz/h, for the isotope's tabulated quadrupole moment Q (Stone, IAEA, INDC(NDS)-0833, 2021)."], "caution": "Some of these results are doubtful; see the notes after them.", "values": {"sites": {"Sc": {"Vzz_1e21_V_per_m2": 0.97, "asymmetry": 0.0, "isotope": "45Sc", "quadrupole_coupling_size_MHz": 5.17, "highest_NQR_line_MHz": 1.11}, "Ti": {"Vzz_1e21_V_per_m2": 2.51, "asymmetry": 0.0, "isotope": "49Ti", "quadrupole_coupling_size_MHz": 15.0, "highest_NQR_line_MHz": 3.21}, "B": {"Vzz_1e21_V_per_m2": 0.41, "asymmetry": 0.88, "Vzz_axis": "along c", "isotope": "11B", "quadrupole_coupling_size_MHz": 0.403, "highest_NQR_line_MHz": 0.226}}}, "structure": {"cell": {"a": 5.302, "c": 3.322}, "sites": [["Sc", "1a", 0, 0, 0], ["Ti", "2c", "1/3", "2/3", 0], ["B", "6k", 0.3365, 0, 0.5]], "relaxed_in": "r²SCAN", "starting_structure": "a calculated one from the Alexandria database"}, "ground_state": {"method": "r²SCAN", "program": "dft", "energy_above_hull_meV_per_atom": 13, "magnetic_order": "none"}, "notes_on_the_results": {"notes": ["By Löwdin's projections, B's p orbital along the axis of Vzz holds 0.92 electrons, and the two across it 0.87 each on average. These counts move charge from anions to cations, so they compare only between sites with like neighbours, and to about 0.03 electron. In our tests an imbalance of under 0.2 electron followed the gradient poorly.", "At Sc and Ti, a coarser mesh of k-points may change the gradient by up to a quarter, or by 0.04 × 10²¹ V/m² where it is small.", "Where the asymmetry is near 1, Vzz's sign and axis say little."]}, "run_times": {"this_property": ["r²SCAN single point with electric field gradients (9 atoms, 6,400 k-points): 7 s on 16 vCPUs (AMD EPYC).", "r²SCAN single point with electric field gradients (9 atoms, 2,736 k-points): 14 s on 4 vCPUs (AMD EPYC).", "r²SCAN single point (9 atoms, 1,500 k-points): 12 s on 4 vCPUs (AMD EPYC).", "Together these used 3.6 vCPU-minutes."]}}